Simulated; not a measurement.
{"formula": "Y6TeO12", "space_group": "R-3", "property": "point defect", "of": {"defect": "Mg on Y's site"}, "method": {"name": "r²SCAN supercell at one k-point, searched from several starting structures in PBEsol, corrected for its size, and set against HSE06's band edges", "program": "VASP 6.6.1, with our DFT code for the band edges and the permittivity, and pydefect 0.10.1 for the correction", "known_error": "Twenty-four acceptors' levels were 0.26 eV from measured ones on average, and mostly too deep, and localised holes were up to 0.8 eV too deep; formation energies were 0.5 eV off for Schottky and Frenkel pairs, nearly all in halides, and a like calculation of neutral oxygen vacancies was 0.8 eV off."}, "notes": ["Charges from +1 to −1 were calculated, in a supercell of 76 atoms whose images lie 9.8 Å apart. There, at one mean-value k-point, away from Γ, VASP relaxed nine defect structures with PBEsol, and then, with r²SCAN, the best at each charge that the defect held. A relaxation stops, often at its first step in the second functional, once it is predicted to gain under 4 meV more in the first or 8 meV in the second, and that gain is counted. One that runs out of steps may have up to 50 meV left. The size correction (after Kumagai and Oba) uses a static permittivity of 13.5 to 14.3 by axis.", "The remaining notes are on the crystal's structure and ground state.", "The gap in r²SCAN is typically 20 to 30% too narrow, by our tests."], "caution": "Some of these results are doubtful; see the notes after them.", "structure": {"cell": {"a": 9.784, "c": 9.333}, "sites": [["Y", "18f", 0.0415, 0.2532, 0.6441], ["Te", "3a", 0, 0, 0], ["O", "18f", 0.0318, 0.2241, 0.4011], ["O", "18f", 0.0408, 0.185, 0.8888]], "relaxed_in": "r²SCAN", "starting_structure": "a calculated one from the Materials Project"}, "values": {"host_band_gap_eV": 4.75, "stable_charges": [1, 0, -1], "transition_levels": [{"charges": "+1/0", "above_valence_band_eV": null, "below_conduction_band_eV": null}, {"charges": "0/-1", "above_valence_band_eV": 1.41, "below_conduction_band_eV": 3.34, "kind": "hole localised at the defect"}], "formation_energy_with_fermi_level_at_valence_band_top_eV": {"+1": 0.89, "0": 1.87, "-1": 3.27}, "formation_energy_with_fermi_level_in_mid_gap_eV": 0.9, "growth_for_these_energies": {"favours_the_defect": "most", "chemical_potentials_from_elements_at_0_K_eV": {"Mg": -4.85, "Y": -8.2}, "in_equilibrium_with": ["O₂ gas at 1000 K and 1 bar", "solid MgO from the Materials Project", "solid Mg₃TeO₆ from the Materials Project"]}, "unpaired_electrons": {"+1": 0, "0": 1, "-1": 0}, "capture_of_a_carrier": {"charge_before": 0, "captures": "electron", "zero_phonon_line_eV": 3.34, "relaxation_energy_eV": 1.39, "mean_phonon_energy_meV": 55, "huang_rhys_factor": 25.2, "classical_barrier_to_nonradiative_capture_eV": 0.69, "emission_peak_if_radiative_eV": 1.96, "emission_width_at_300_K_eV": 0.73}}, "ground_state": {"method": "r²SCAN", "program": "our DFT code", "energy_above_hull_meV_per_atom": 0, "magnetic_order": "none"}, "notes_on_the_results": {"notes": ["Aligned by the mean electrostatic potential, HSE06's valence-band top lies 0.77 eV below r²SCAN's, and its conduction-band bottom 0.33 eV above r²SCAN's, whose gap is 3.64 eV with the supercell's settings. These values leave out spin–orbit coupling, which hardly changes the ground state's gap. Unless it is said below, a deep level stays put while those edges move, so its depth changes by that edge's shift.", "The level (+1/0) isn't settled, since if the localised hole comes out too deep, it comes out too near the valence band. The crossing (+1/−1) doesn't depend on that, and lies 1.19 eV above the valence-band top. At the level (0/−1) the hole is localised on a pair of O that were 2.72 Å apart. Its energy is taken from the orbital that it empties, in the distorted cell with that orbital filled, since r²SCAN would spread it out, and moves with the valence-band top from r²SCAN to HSE06.", "At a charge of −1, it has 5 O at 2.05 to 2.41 Å, where Y had 7 O at 2.19 to 2.66 Å (of which 2 O are now 2.74 to 3.13 Å away), and lies 0.3 Å off the site. At a charge of +1, it has 5 O at 1.94 to 2.40 Å, where Y had 7 O at 2.19 to 2.66 Å (of which 2 O are now 2.94 to 3.05 Å away), and lies 0.5 Å off the site, and one O atom has moved 0.9 Å towards the defect's site, and two O have formed a bond of 1.53 Å. At a charge of 0 the defect has the localised hole. It is shared by two O, which close from 2.72 to 2.38 Å and hold 48% and 30% of its orbital.", "At a charge of 0 the defect can capture an electron from the conduction-band bottom, which frees 3.34 eV. The atoms then move, by 3.1 amu^½ Å in mass-weighted distance, and give 1.39 eV to phonons, so the emission peaks at 1.96 eV. Of that relaxation, 0.34 eV is the correction for the cell's size, mostly for the ions' polarisation beyond it. The motion and its forces are only those within the cell. By the forces that set off that motion, the phonons' mean energy is 55 meV, and so the Huang–Rhys factor is 25. That makes the band 0.65 eV wide at half its height in the cold, and 0.73 eV at 300 K. The two states' parabolas cross 0.69 eV up, which is the classical barrier to capture without light. Any error in HSE06's gap passes into these energies. Stiff modes rule the phonons' mean energy, so the Huang–Rhys factor is a lower bound. The electron is taken from its band's edge, though by this method it first traps itself in this crystal, by 1.07 eV, which would lower the zero-phonon line by as much. In our tests in GaN, this method's emission peaks were 0.15 to 0.9 eV too low.", "By this method a hole also traps itself in the perfect crystal, by 0.74 eV, so no more than the rest of its depth binds it to the defect.", "These numbers aren't settled, and are only for information. Counted from the valence-band top, the runs put the level (+1/0) at 0.98 eV.", "O₂ is taken as no richer than at 1000 K and 1 bar, and all else is at 0 K. With the Fermi level less than 1.48 eV below the conduction-band bottom its energy is below zero, so it would form until it had pushed the Fermi level back.", "The charge 0 is stable by only 0.21 eV, which is within this method's error, so it may not be stable at all. This Mg has no valence electron left to give once the defect's charge is −1, so at +1 the further holes are on the host's atoms. Only the nearest neighbours are listed, so longer bonds may be left out. HSE06 often makes so wide a gap too narrow, by a few tenths of an eV or, in the widest, by over 2 eV, so levels may lie further from one edge or both than is given, and one just inside the true gap may be missed. The edges' error also passes into the formation energies of charged states, and of those with a shallow or localised carrier."]}, "run_times": {"this_property": ["Our DFT code, r²SCAN single point (19 atoms, 54 k-points): 10 s on 4 vCPUs (AMD EPYC).", "Our DFT code, HSE06 single point with band energies (19 atoms, 3×3×3 k-mesh, bands at 1 k-point): 40 s on 16 vCPUs (AMD EPYC).", "Our DFT code, r²SCAN single point with band energies (19 atoms, 100 k-points, bands at 4 k-points): 16 s on 4 vCPUs (AMD EPYC).", "Our DFT code, r²SCAN DFPT Γ-point phonons, permittivity and Born charges with their ground state (19 atoms, 54 k-points, further k-points of its own for the field's response): 41 s on 16 vCPUs (AMD EPYC).", "pydefect, finite-size charge corrections, 18 runs: 2 to 5 s each on 4 vCPUs (AMD EPYC), summing to 53 s.", "Its runs, timed or not, include those on the perfect crystal, and any on an element, but not those behind its hull of competing phases."]}}